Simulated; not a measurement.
{"formula": "Cu3NiSe4", "space_group": "P-43m", "property": "Bader charges", "method": {"name": "r²SCAN, with Bader's analysis of the density", "program": "our DFT code", "known_error": "In our tests on over 100 crystals, our DFT code's and VASP's mean charges of an element differed by 0.01 e in the median, and by about 0.3 e at most, in perchlorates, where our DFT code's match a calculation with all the electrons."}, "notes": ["A Bader charge is not an oxidation state: in a salt it's usually smaller, and in an alloy it also counts how the atoms share the space.", "Our own script averages the atoms' charges, and gives any maximum of the density on a bond between two like atoms of a non-metal or metalloid to those atoms.", "Electrons between the atoms, as in an electride, count as an atom's unless the density has a maximum there.", "The remaining notes are on the crystal's structure and ground state.", "Without a U, r²SCAN can turn an insulating sulfide or selenide with moments into a metal, as r²SCAN did GaV₄S₈ in our tests, though most such metals had no gap in HSE06 either.", "r²SCAN can give a metal moments that are too large, or that the real one lacks, and can choose the wrong order."], "caution": "The crystal's structure or ground state is in some doubt; see the notes after the results.", "structure": {"cell": {"a": 5.42}, "sites": [["Cu", "3c", 0, 0.5, 0.5], ["Ni", "1a", 0, 0, 0], ["Se", "4e", 0.2444, 0.2444, 0.2444]], "relaxed_in": "r²SCAN", "starting_structure": "a calculated one from the Alexandria database"}, "values": {"mean_charges_e": {"Cu": 0.49, "Ni": 0.52, "Se": -0.5}, "mean_basin_volumes_Å3": {"Cu": 14.2, "Ni": 13.4, "Se": 25.8}}, "ground_state": {"method": "r²SCAN", "program": "our DFT code", "energy_above_hull_meV_per_atom": 47, "magnetic_order": "antiferromagnetic"}, "notes_on_the_results": {"notes": ["The remaining notes are on the crystal's structure and ground state.", "In its magnetic order, a distortion strains the crystal by up to 1.1%, which is averaged out in the structure that is given."]}, "run_times": {"this_property": ["Our DFT code, r²SCAN single point with Bader charges (16 atoms, 432 k-points, spin-polarised): 75 s on 16 vCPUs (AMD EPYC)."]}}